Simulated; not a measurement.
{"formula": "Rb3HfF7", "space_group": "Cm", "property": "orbital make-up of the electronic states", "method": {"name": "r²SCAN, with Löwdin's projections of the states", "program": "our DFT code", "known_error": "In our tests on 61 crystals, our DFT code and VASP agreed within 0.05 eV on a centre and 1 point on a share nine times in ten, but another choice of orbitals often changes a share by 10 to 60% of itself, and typically moves a centre by 0.1 eV, or by 0.3 for an early metal's d and 0.7 for a metal's p."}, "notes": ["Our DFT code projects the states on free atoms' orbitals, made orthogonal by Löwdin's method, and our own script averages over energy, so counts and shares are approximate.", "A shell's centre is the mean energy of the middle 80% of its filled states, over all its element's atoms, and its marks are the means around their 10% and 90% points. Its count includes its share of the bonds, so a formally empty shell has one too.", "What a shell has below the lowest energy that is counted, as in the 2s bands of N, O and F, is left out, so its count can be short.", "Energies are from the valence-band top, and states are counted down to −12 eV, or −17 for Rb 4p. A shell may have gaps between its marks, so its centre is a mean and needn't be a level. Weight in a distant band can pull a mark far out, and the centre too.", "The shares of the highest filled and the lowest empty state are means over any states that are degenerate with them. Those within 0.3 eV can differ, since a flatter band nearby can outweigh that state.", "These states are calculated without spin–orbit coupling, which would split Hf 5d and Rb 4p.", "The remaining notes are on the crystal's structure and ground state.", "The gap of a halide in r²SCAN is typically 25 to 35% too narrow, by our tests."], "caution": "Some of these results are doubtful; see the notes after them.", "values": {"filled_shells": {"Rb 4p": {"electrons_per_atom": 6.0, "centre_eV": -6.91, "lower_mark_eV": -7.2, "upper_mark_eV": -6.6}, "Hf 5d": {"electrons_per_atom": 1.4, "centre_eV": -2.27, "lower_mark_eV": -2.5, "upper_mark_eV": -2.0}, "F 2p": {"electrons_per_atom": 5.7, "centre_eV": -1.15, "lower_mark_eV": -2.4, "upper_mark_eV": -0.2}}, "shares_within_0.3_eV_of_the_valence_band_top_percent": {"F 2p": 99, "the rest": 1}, "shares_within_0.3_eV_of_the_conduction_band_bottom_percent": {"F 2p": 1, "Hf 5d": 1, "the rest": 98}, "shares_of_the_highest_filled_state_percent": {"F 2p": 100}, "shares_of_the_lowest_empty_state_percent": {"the rest": 99}}, "structure": {"cell": {"a": 8.795, "b": 8.435, "c": 7.11, "beta": 124.29}, "sites": [["Rb", "2a", 0, 0, 0], ["Rb", "4b", 0.0042, 0.2634, 0.5058], ["Hf", "2a", 0.4551, 0, 0.9722], ["F", "2a", 0.1681, 0, 0.765], ["F", "2a", 0.3711, 0, 0.1909], ["F", "2a", 0.6318, 0, 0.868], ["F", "4b", 0.1324, 0.3361, 0.212], ["F", "4b", 0.3797, 0.2057, 0.7822]], "relaxed_in": "r²SCAN", "starting_structure": "a calculated one from the Alexandria database"}, "ground_state": {"method": "r²SCAN", "program": "our DFT code", "energy_above_hull_meV_per_atom": 0, "magnetic_order": "none"}, "notes_on_the_results": {"notes": ["The highest energy at which Rb 4p holds most of the states is −6.65 eV, and the next band begins 3.85 eV above that.", "The rest of the states lies in shells that aren't named, such as most elements' outer s, or in no orbital, as between the atoms. At the conduction-band bottom it is so large that the named shells are a poor description. Most metals' empty p shells aren't projected on, so their neighbours' counts and shares take in part of that weight.", "The remaining notes are on the crystal's structure and ground state.", "Learned potentials relaxed some other structures of this formula and put them higher, and DFT didn't calculate them, so one may still be lower."]}, "run_times": {"this_property": ["Our DFT code, r²SCAN single point with density of states (11 atoms, 5×5×5 k-mesh, 10×10×10 k-mesh for the density of states): 35 s on 16 vCPUs (AMD EPYC)."]}}